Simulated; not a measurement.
{"formula": "Ga2UCl6", "space_group": "P2_1/c", "property": "effective masses", "method": {"name": "r²SCAN+U without spin–orbit coupling or phonons, as the bare bands' conductivity masses, averaged over each edge's carriers at 300 K", "program": "The DFT code and BoltzTraP2 26.3.1"}, "notes": ["A carrier's mass is the harmonic mean over directions.", "The distance to the next band is the least at one k-point, among the states within 0.1 eV of the edge.", "A density-of-states mass is that of one band with both spins which would hold as many carriers.", "The moments are held in their order, which a real crystal may have lost at 300 K. Another order, even of nearly the same energy, can halve or double a heavy mass.", "Values are capped at 50 mₑ. A heavier mass is only rough, and the interpolation's noise can make it far too light.", "These masses can depend strongly on the U, and with the same U two codes differed by a quarter in one of our tests. Real carriers in such a crystal may hop as small polarons, which are left out.", "In reality an actinide's 5f bands are much changed by spin–orbit coupling and by correlation, which are left out, so the figures for any edge that is made of them are only a rough guide.", "Coordinates of k are in the reciprocal axes of the conventional cell.", "The remaining notes are on the crystal's structure and ground state.", "The ground state's moments on uranium are the spins alone, without the orbital moments that spin–orbit coupling brings. The real moments on uranium, and their order, may be quite different, or they may vanish.", "In our tests on UO₂, CeO₂ and CeF₃, the gap in r²SCAN+U was about 1 to 3 eV too narrow (against the measured gaps in Chen and Kaltsoyannis, J. Phys. Chem. C 126, 11426, 2022; Lukens et al., Chemical Science, 2023; and Itoh et al., Journal of Luminescence, 2009).", "With spin–orbit coupling a gap in r²SCAN+U is usually too narrow, so it needn't be nearer the real one than the gap without.", "r²SCAN+U can choose the wrong magnetic order, or give one to a crystal that really has none."], "caution": "Some of these results are doubtful; see the notes after them.", "values": {"electron_mass_mₑ": "over 50", "electron_masses_by_direction_mₑ": {"along a": 32, "along b": "over 50", "normal to the ab plane": "over 50"}, "electron_density_of_states_mass_mₑ": 15, "effective_density_of_conduction_states_at_300_K_per_cm3": 1.4e+21, "conduction_bottom_at": "zone-boundary point k = (0.5, 0.5, 0)", "distance_to_the_next_conduction_band_of_its_spin_eV": 0.0, "distance_to_the_conduction_bottom_of_the_other_spin_eV": 0.96, "hole_mass_mₑ": 15, "hole_masses_by_direction_mₑ": {"at 6° from the normal to the bc plane": 6.9, "at 6° from c": 31, "along b": 37}, "hole_density_of_states_mass_mₑ": 7.8, "effective_density_of_valence_states_at_300_K_per_cm3": 5.5e+20, "valence_top_at": "zone-boundary point k = (0.5, 0, 0)", "distance_to_the_next_valence_band_of_its_spin_eV": 0.0, "distance_to_the_valence_top_of_the_other_spin_eV": 0.36}, "structure": {"cell": {"a": 7.139, "b": 7.883, "c": 11.807, "beta": 122.04}, "sites": [["Ga", "4e", 0.3186, 0.1052, 0.7926], ["U", "2a", 0, 0, 0], ["Cl", "4e", 0.1065, 0.0454, 0.2471], ["Cl", "4e", 0.2404, 0.7747, 0.5718], ["Cl", "4e", 0.3601, 0.1657, 0.0401]], "relaxed_in": "r²SCAN+U (U = 1 eV on uranium)", "starting_structure": "a calculated one from the Alexandria database"}, "ground_state": {"method": "r²SCAN+U", "program": "dft", "energy_above_hull_meV_per_atom": 131, "magnetic_order": "ferromagnetic", "kind_of_order_is_decided_in_this_method": false}, "notes_on_the_results": {"notes": ["Electrons, whose edge lies at the zone-boundary point k = (0.5, 0.5, 0): 32.2 mₑ along a, 51 along b and 420 normal to the ab plane, with a harmonic mean of 56. Their density-of-states mass, that of one band with both spins which would hold as many carriers as all their valleys do, is 14.8 mₑ. Two bands of one spin meet at the edge, to within 5 meV. The other spin's edge lies about 0.96 eV higher.", "The gap of these bands, 1.75 eV, is well under HSE06's, 3.11, so their edges may be other states than the real ones, or have other shapes.", "The remaining notes are on the crystal's structure and ground state.", "The crystal's relaxation moved far from the starting structure.", "The magnetic order is undecided, since the lowest states are too close to rank with confidence.", "The gap depends on the order: in r²SCAN+U and on the same k-points, another state, with opposed spins and no net moment, has a gap that is 0.06 eV wider."], "on_the_method": {"known_error": "We have no test on magnets or on bands as narrow as its electrons' and holes', whose masses depend strongly on the functional and the U, and whose real carriers often hop as small polarons."}}, "run_times": {"this_property": ["r²SCAN+U single point with band energies, 5 runs (18 atoms, 72 k-points, spin-polarised): from 49 s (bands at 35 k-points) to 5.2 min (bands at 320 k-points) on 16 vCPUs, summing to 15 min.", "BoltzTraP2, band interpolation and Boltzmann transport (18 atoms, 15 bands, 225 irreducible k-points): 4 s on 4 vCPUs (AMD EPYC).", "Together these used 4.0 vCPU-hours."]}}